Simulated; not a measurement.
{"formula": "Ag2CdSiS4", "space_group": "Pmn2_1", "property": "spin–orbit splittings at the band edges", "method": {"name": "r²SCAN with spin–orbit coupling", "program": "dft", "known_error": "In our tests on 11 semiconductors with no atom heavier than tellurium, r²SCAN's split-off energies were typically 5% under the measured ones (in Carrier and Wei, arXiv:cond-mat/0403409), while its gaps are usually too narrow, and its spin splittings have had only one test against measurement (Sakano et al., arXiv:1205.3005)."}, "notes": ["The bands, and so the gap, were made self-consistent with spin–orbit coupling, with no atom moved.", "The remaining notes are on the crystal's structure and ground state.", "r²SCAN puts Cu's and Ag's filled d levels too high, so such a compound's gap is typically 0.6 to 1.1 eV too narrow, and can close."], "structure": {"cell": {"a": 7.648, "b": 7.045, "c": 6.606}, "sites": [["Ag", "4b", 0.2397, 0.173, 0], ["Cd", "2a", 0, 0.3633, 0.4814], ["Si", "2a", 0, 0.6766, 0.9834], ["S", "2a", 0, 0.3945, 0.8679], ["S", "2a", 0, 0.6815, 0.3057], ["S", "4b", 0.2263, 0.8279, 0.88]], "relaxed_in": "r²SCAN", "starting_structure": "a calculated one from the Materials Cloud three-dimensional crystals database, as copied in the data set Massive Atomic Diversity"}, "values": {"r²SCAN_gap_without_the_coupling_eV": 1.52, "r²SCAN_gap_with_the_coupling_eV": 1.51, "valence_top_at": "Γ", "conduction_bottom_at": "Γ", "valence_spin_splitting_meV": 1, "valence_spin_splitting_coefficient_α_eV_Å": 0.07, "conduction_spin_splitting_meV": 0, "conduction_spin_splitting_coefficient_α_eV_Å": "under 0.05"}, "measured": ["Measured: band gap 2.56 eV (powder, diffuse reflectance)."], "ground_state": {"method": "r²SCAN", "program": "dft", "energy_above_hull_meV_per_atom": 0, "magnetic_order": "none"}, "notes_on_the_results": {"notes": ["Without the coupling, neither edge is a threefold level that lies clear of the other bands, so no split-off energy is given.", "Spins at the valence edge: the band's two branches lie within 1 meV of each other. Near Γ they part by 2αk, with a linear coefficient α of 0.07 eV Å along [1 0 0] and next to nothing across it. The spins mix Rashba's pattern with Dresselhaus's. Their component along any one axis makes up at most 88% of their squared length, with each direction of k weighted by its splitting squared.", "Spins at the conduction edge: the band's two branches lie within 1 meV of each other. Near Γ they have no splitting that is linear in k, or one with a coefficient under 0.05 eV Å."]}, "run_times": {"this_property": ["r²SCAN+SOC single point with band energies (16 atoms, 36 k-points, with a search for the band edges): 7.9 min on 16 vCPUs (AMD EPYC)."]}}